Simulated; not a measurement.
{"formula": "Sr3AsN", "space_group": "Pm-3m", "property": "band gap", "method": {"name": "HSE06, without phonons or spin–orbit coupling, but for the values that name the coupling", "program": "dft", "known_error": "In our tests on 150 semiconductors to which it gave 1 to 4 eV, HSE06 missed the measured gap by 0.3 eV on average, and was up to about 1 eV too narrow in ionic ones."}, "caution": "The crystal's structure or ground state is in some doubt; see the notes after the results.", "values": {"band_gap_eV": 1.22, "gap_type": "direct", "valence_top_at": "Γ", "conduction_bottom_at": "Γ", "least_direct_gap_eV": 1.22, "band_gap_with_spin_orbit_eV": 1.21}, "structure": {"cell": {"a": 5.065}, "sites": [["Sr", "3c", 0, 0.5, 0.5], ["As", "1a", 0, 0, 0], ["N", "1b", 0.5, 0.5, 0.5]], "relaxed_in": "r²SCAN+rVV10", "starting_structure": "a calculated one from the Materials Project"}, "ground_state": {"method": "r²SCAN+rVV10", "program": "dft", "energy_above_hull_meV_per_atom": 27, "band_gap_eV": 0.73, "magnetic_order": "none"}, "notes_on_the_results": {"notes": ["The gap with spin–orbit coupling is HSE06's, less the 0.01 eV that the coupling takes from the gap in r²SCAN on this structure.", "The remaining notes are on the crystal's structure and ground state.", "The crystal lies 27 meV per atom above another structure of this formula, one built by analogy with a form of Ca₃AsN, in space group Pnma."]}, "run_times": {"this_property": ["HSE06 single point (5 atoms, 108 k-points): 6 s on 16 vCPUs (AMD EPYC).", "r²SCAN single point, 2 runs (5 atoms): 5 s (5×5×5 k-mesh) and 6 s (500 k-points) on 4 vCPUs (AMD EPYC).", "r²SCAN single point with band energies, 2 runs (5 atoms, 256 k-points): 5 s (bands at 2 k-points) and 8 s (bands at 44 k-points) on 4 vCPUs (AMD EPYC).", "r²SCAN+SOC single point with band energies (5 atoms, 108 k-points, with a search for the band edges over many further k-points): 6 s on 16 vCPUs (AMD EPYC).", "Together these used 4.8 vCPU-minutes.", "Of these, the runs added for a study of the band edges with spin–orbit coupling (methods run: r²SCAN, r²SCAN+SOC) used 3.2 vCPU-minutes.", "A calculation may also rest on runs that weren't added for it."]}}